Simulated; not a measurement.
{"formula": "La3Pa2UN6", "space_group": "C2/m", "property": "magnetic ground state among collinear orders", "method": {"name": "r²SCAN", "program": "dft", "known_error": "On compounds of Ce, Yb and the actinides in our tests, it told rightly whether a magnet has a net moment or is an antiferromagnet in 29 of 41, and gave moments to 30 of 43 that have no magnetic order. Its competing phases and elements may have used any of our builds. Put on one zero, their energies agreed within 0.13 meV per atom in nine of ten, but about one magnetic run in fifty ended in another state."}, "notes": ["The moments are spins alone, and a site's is that within a sphere whose radius is about 0.4 of its atom's shortest bond.", "The values with spin–orbit coupling rest on a further run, with no atom moved and the spins started along c. All the others leave it out. A small change in an actinide's spin doesn't show that the coupling matters little.", "Few compounds of Pa have been made, so a missing competing phase is likelier than usual.", "A partly filled 5f shell has several states in r²SCAN, and a calculation can end in one that is up to 0.1 eV per atom above the lowest, with another gap and another ranking of the magnetic orders. In our tests, r²SCAN's volumes for metals with moments on uranium ran from 4% too small to 7% too large. In our tests against measurement, r²SCAN bound U₂N₃ too strongly, by 0.12 to 0.15 eV per atom, though it had UN's formation energy right.", "The moments on uranium are the spins alone, without the orbital moment, which opposes the spin and is usually as large or larger. The real moments on uranium, and their order, may be quite different, and in many such metals they vanish.", "DFT can miss strong correlation in the 5f bands of protactinium and uranium, so the real states at the Fermi level may be quite different.", "r²SCAN can give a metal moments that are too large, or that the real one lacks, and can choose the wrong order."], "caution": "Some of these results are doubtful; see the notes after them.", "values": {"magnetic_order": "antiferromagnetic", "kind_of_order_is_decided_in_this_method": true, "net_moment_μB_per_formula_unit": 0.0, "site_moments_μB": {"U": [1.29, -1.29]}, "with_spin_orbit": {"sizes_of_spin_moments_μB": {"U": 1.02}}, "without_it_on_the_same_k_points": {"sizes_of_spin_moments_μB": {"U": 1.29}}, "list_of_orders": [{"order": "the ground state's order (spins opposed in 2/3 of the U–U pairs at 6.21 Å, all at 6.29 Å and none at 7.25 Å)", "energy_meV_per_magnetic_atom": -13.1}, {"order": "spins opposed in 2/3 of the U–U pairs at 6.21 Å, all at 6.29 Å and all at 7.25 Å", "energy_meV_per_magnetic_atom": -9.4}, {"order": "spins opposed in 2/3 of the U–U pairs at 6.21 Å, none at 6.29 Å and all at 7.25 Å", "energy_meV_per_magnetic_atom": -5.0}, {"order": "parallel spins", "energy_meV_per_magnetic_atom": 0}]}, "structure": {"cell": {"a": 6.214, "b": 10.761, "c": 6.292, "beta": 109.31}, "sites": [["La", "2a", 0, 0, 0], ["La", "4g", 0, 0.333, 0], ["Pa", "4h", 0, 0.1663, 0.5], ["U", "2d", 0, 0.5, 0.5], ["N", "4i", 0.2333, 0, 0.6988], ["N", "8j", 0.232, 0.3329, 0.6972]], "relaxed_in": "r²SCAN", "starting_structure": "a calculated one from the Alexandria database"}, "ground_state": {"method": "r²SCAN", "program": "dft", "energy_above_hull_meV_per_atom": 5}, "notes_on_the_results": {"notes": ["By their coarse meshes of k-points, the list's energies can be several meV off.", "Spins are opposed in 2/3 of the U–U pairs at 6.21 Å and in all at 6.29 Å. The spins form alternating (1 1 −1) layers, 4.6 Å apart. With its spins parallel, the net moment is 1.43 μB per formula unit, which counts the spin outside the spheres too.", "This is the lowest state found from seven collinear starts. The list's distances and energies, per U, are from rougher runs with fewer k-points, on the structure relaxed from parallel spins. With the two compared states relaxed and with the full k-points, this state lies 12.5 meV per U below parallel spins. The list leaves out further states, from +6.3 up."]}}